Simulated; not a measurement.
{"formula": "Mn7Co", "space_group": "Im-3m", "property": "electric field gradients and quadrupole couplings", "method": {"name": "r²SCAN", "program": "dft", "known_error": "In our tests on 74 crystals, none a known magnet or with a U, 83 quadrupole couplings lay typically 10% from the measured ones, but small ones can be far off, and in four salts with nearly degenerate d orbitals Fe's Mössbauer splittings were mostly 1.6 to 3 times too large."}, "notes": ["The gradients are for atoms at rest. Vzz is the tensor's principal value of largest size. A coupling is the size of eQVzz/h, for the isotope's tabulated quadrupole moment Q (Stone, IAEA, INDC(NDS)-0833, 2021). A site's number counts its element's sites in the structure's order.", "The gradients are those of the magnetic state, whose order, uneven filling of the orbitals or slight distortion can give a site a gradient or an asymmetry that the structure's symmetry forbids. Where it makes a site's atoms differ, the largest is given. An NQR line leaves out the hyperfine field of that order, which would split it.", "The remaining notes are on the crystal's structure and ground state.", "r²SCAN puts the magnetic metals Cr, Fe and Co too low in energy beside many of their compounds, so one that has been made can seem unstable, most of all where that element is among its competing phases.", "A non-collinear magnetic order, of which none was calculated, may be lower.", "r²SCAN can give a metal moments that are too large, or that the real one lacks, and can choose the wrong order.", "r²SCAN's large moments on Mn made several metals' volumes over 5% too large in our tests."], "caution": "The crystal's structure or ground state is in some doubt; see the notes after the results.", "values": {"sites": {"Mn1": {"Vzz_1e21_V_per_m2": 0.72, "asymmetry": 0.0, "Vzz_axis": "along ⟨100⟩", "isotope": "55Mn", "quadrupole_coupling_size_MHz": 5.71, "highest_NQR_line_MHz": 1.71}, "Mn2": {"Vzz_1e21_V_per_m2": -1.23, "asymmetry": 0.0, "Vzz_axis": "along ⟨111⟩ (towards a neighbouring Co)", "isotope": "55Mn", "quadrupole_coupling_size_MHz": 9.84, "highest_NQR_line_MHz": 2.95}, "Co": {"Vzz_1e21_V_per_m2": 0.0}}}, "structure": {"cell": {"a": 6.062}, "sites": [["Mn", "6b", 0, 0.5, 0.5], ["Mn", "8c", 0.25, 0.25, 0.25], ["Co", "2a", 0, 0, 0]], "relaxed_in": "r²SCAN", "starting_structure": "a calculated one from the Alexandria database"}, "ground_state": {"method": "r²SCAN", "program": "dft", "energy_above_hull_meV_per_atom": 66, "magnetic_order": "ferrimagnetic"}, "notes_on_the_results": {"notes": ["By Löwdin's projections, Mn1's d orbitals hold 5.60 electrons, and dxy + dx²−y² − (dxz + dyz)/2 − dz² is +0.10, with z along the axis of Vzz; Mn2's d orbitals hold 5.59 electrons, and dxy + dx²−y² − (dxz + dyz)/2 − dz² is −0.08, with z along the axis of Vzz. These counts move charge from anions to cations, so they compare only between sites with like neighbours, and to about 0.03 electron. A positive imbalance makes Vzz more positive, but uneven p orbitals, which aren't counted, often outweigh it.", "The remaining notes are on the crystal's structure and ground state.", "The crystal's relaxation moved far from the starting structure.", "The crystal's relaxation began in space group Fm-3m with 8 atoms in the primitive cell, and didn't keep that symmetry."]}, "run_times": {"this_property": ["r²SCAN single point with electric field gradients (8 atoms, 16×16×16 k-mesh, spin-polarised): 33 s on 16 vCPUs (AMD EPYC).", "r²SCAN single point with electric field gradients (8 atoms, 12×12×12 k-mesh, spin-polarised): 50 s on 4 vCPUs (AMD EPYC).", "r²SCAN single point (8 atoms, 10×10×10 k-mesh, spin-polarised): 35 s on 4 vCPUs (AMD EPYC).", "Together these used 14 vCPU-minutes."]}}